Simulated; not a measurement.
{"formula": "Sc2MnPt9", "space_group": "P4/mmm", "property": "relaxed structure and formation energy", "method": {"name": "r²SCAN", "program": "our DFT code", "known_error": "On magnetic metals in our tests, it missed measured formation enthalpies by 0.08 eV per atom and volumes by 2% on average. Its competing phases and elements may have used any of our builds. Put on one zero, their energies agreed within 0.13 meV per atom in nine of ten, but about one magnetic run in fifty ended in another state."}, "notes": ["A learned potential took the relaxation's first steps, and DFT finished it. No distortion of lower symmetry was looked for, except any that an order of spins or orbitals brings, so the crystal may be unstable against one.", "The values with spin–orbit coupling rest on a further run, with no atom moved and the spins started along c. All the others leave it out. In our tests on six compounds, our DFT code and VASP differed by 0.01 eV per atom on average in the coupling's effect on the formation energy.", "The hull is built from a list of measured and predicted phases of these elements, in the same method. Most of those were relaxed by a learned potential and then loosely by DFT, which in a few left the potential's cell as it was.", "In our tests the cohesive energies of 22 transition metals missed by 0.4 eV per atom on average, and a compound carries its elements' errors in proportion.", "The states at the Fermi level are averaged over about 0.1 eV.", "A label such as Pt1 counts that element's sites, in the structure's order.", "The formation energy is relative to hcp Sc (ferromagnetic in r²SCAN, unlike the real metal; the moments lower that metal by about 40 meV per Sc atom), antiferromagnetic δ-Mn (lower in r²SCAN than its usual form) and fcc Pt.", "Our list of phases has no other structure of this formula, so none was compared.", "r²SCAN can give a metal moments that are too large, or that the real one lacks, and can choose the wrong order."], "caution": "Some of these results are doubtful; see the notes after them.", "structure": {"cell": {"a": 3.956, "c": 11.878}, "sites": [["Sc", "2g", 0, 0, 0.3309], ["Mn", "1a", 0, 0, 0], ["Pt", "1c", 0.5, 0.5, 0], ["Pt", "2e", 0, 0.5, 0.5], ["Pt", "2h", 0.5, 0.5, 0.332], ["Pt", "4i", 0, 0.5, 0.1634]], "relaxed_in": "r²SCAN", "before_relaxation": {"source": "a calculated one from the Alexandria database", "space_group": "P4/mmm", "cell": {"a": 3.984, "c": 11.937}, "sites": [["Sc", "2g", 0, 0, 0.331], ["Mn", "1a", 0, 0, 0], ["Pt", "1c", 0.5, 0.5, 0], ["Pt", "2e", 0, 0.5, 0.5], ["Pt", "2h", 0.5, 0.5, 0.3314], ["Pt", "4i", 0, 0.5, 0.1625]]}}, "values": {"formation_energy_eV_per_atom": -0.911, "energy_above_hull_meV_per_atom": 7, "cohesive_energy_eV_per_atom": 6.11, "band_gap_eV": 0.0, "states_at_fermi_level_per_eV_per_atom": 0.77, "unenhanced_sommerfeld_coefficient_mJ_per_K2_per_mol_of_atoms": 1.81, "density_g_per_cm3": 16.98, "volume_Å3_per_atom": 15.49, "magnetic_order": "ferromagnetic", "kind_of_order_is_decided_in_this_method": false, "net_moment_μB_per_formula_unit": 4.62, "formation_energy_with_spin_orbit_eV_per_atom": -0.882, "band_gap_with_spin_orbit_eV": 0.0, "states_at_fermi_level_with_spin_orbit_per_eV_per_atom": 0.8, "dimensions_of_bonding": 3, "is_polar": false, "nearest_neighbours_Å": {"Mn–Pt": 2.77, "Pt–Pt": 2.77, "Sc–Pt": 2.8}, "neighbours": {"Sc": "12 Pt (4 at 2.80, 4 at 2.81 and 4 at 2.82 Å) [cuboctahedron]", "Mn": "12 Pt (8 at 2.77 and 4 at 2.80 Å) [cuboctahedron]", "Pt1": "8 Pt at 2.77 Å and 4 Mn at 2.80 Å [cuboctahedron]", "Pt2": "8 Pt (4 at 2.80 and 4 at 2.81 Å) and 4 Sc at 2.82 Å [cuboctahedron]", "Pt3": "4 Sc at 2.80 Å and 8 Pt at 2.81 Å [cuboctahedron]", "Pt4": "2 Mn at 2.77 Å, 8 Pt (2 at 2.77, 4 at 2.80 and 2 at 2.81 Å) and 2 Sc at 2.81 Å [cuboctahedron]"}, "shortest_distances_of_other_pairs_Å": {"Sc–Mn": 3.93, "Sc–Sc": 3.96, "Mn–Mn": 3.96}, "lowest_mixture_of_other_formulas": [{"formula": "ScPt3", "space_group": "Pm-3m", "share_of_atoms": 0.667, "formation_energy_eV_per_atom": -1.119, "structure_is_from": "the Materials Project"}, {"formula": "MnPt3", "space_group": "Pm-3m", "share_of_atoms": 0.333, "formation_energy_eV_per_atom": -0.515, "structure_is_from": "the Materials Project"}], "energy_above_that_mixture_meV_per_atom": 7}, "notes_on_the_results": {"notes": ["The relaxed crystal is itself among the listed phases, one from Alexandria.", "The magnetic order is undecided, since the lowest states are too close to rank with confidence."]}, "run_times": {"relaxation_and_ground_state": ["The learned potential PET-OMat, first guess at the structure, which DFT may not use (12 atoms): 10 s on 4 vCPUs (AMD EPYC).", "Our DFT code, r²SCAN single point, 5 runs (12 atoms, spin-polarised): from 13 s (50 k-points) to 36 s (256 k-points, light settings) on 4 vCPUs, summing to 2.2 min.", "Our DFT code, r²SCAN single point, 9 runs (spin-polarised): from 8 s (24 atoms, 98 k-points, light settings) to 72 s (48 atoms, 64 k-points, light settings) on 16 vCPUs (AMD EPYC), summing to 3.8 min.", "Our DFT code, r²SCAN relaxation, 2 runs (12 atoms, spin-polarised): 15 s (196 k-points, 5 steps) and 27 s (648 k-points, 4 steps) on 16 vCPUs (AMD EPYC).", "Our DFT code, r²SCAN single point with band energies (12 atoms, 648 k-points, bands at 126 k-points, spin-polarised): 33 s on 16 vCPUs (AMD EPYC).", "Our DFT code, r²SCAN single point with density of states (12 atoms, 128 k-points, 1,024-point k-mesh for the density of states, spin-polarised): 21 s on 16 vCPUs (AMD EPYC).", "Our DFT code, r²SCAN+SOC single point with density of states (12 atoms, 128 k-points, 1,024-point k-mesh for the density of states): 30 s on 16 vCPUs (AMD EPYC).", "Together these used 1.7 vCPU-hours."]}}